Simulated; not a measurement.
{"formula": "C14H17N3O5", "space_group": "P-1", "property": "orbital make-up of the electronic states", "method": {"name": "r²SCAN+rVV10, with Löwdin's projections of the states", "program": "our DFT code", "known_error": "In our tests on 61 crystals, our DFT code and VASP agreed within 0.05 eV on a centre and 1 point on a share nine times in ten, but another choice of orbitals often changes a share by 10 to 60% of itself, and typically moves a centre by 0.1 eV, or by 0.3 for an early metal's d and 0.7 for a metal's p."}, "notes": ["Our DFT code projects the states on free atoms' orbitals, made orthogonal by Löwdin's method, and our own script averages over energy, so counts and shares are approximate.", "A shell's centre is the mean energy of the middle 80% of its filled states, over all its element's atoms, and its marks are the means around their 10% and 90% points. Its count includes its share of the bonds, so a formally empty shell has one too.", "Energies are from the valence-band top, and states are counted down to −12 eV. A shell may have gaps between its marks, so its centre is a mean and needn't be a level. Weight in a distant band can pull a mark far out, and the centre too.", "The shares of the highest filled and the lowest empty state are means over any states that are degenerate with them. Those within 0.3 eV can differ, since a flatter band nearby can outweigh that state.", "The rest of the states lies in shells that aren't named, such as most elements' outer s, or in no orbital, as between the atoms.", "The remaining notes are on the crystal's structure and ground state.", "In a crystal of molecules, the gap in r²SCAN+rVV10 was typically 35 to 45% narrower than by G₀W₀ in our tests."], "caution": "Some of these results are doubtful; see the notes after them.", "values": {"filled_shells": {"C 2p": {"electrons_per_atom": 2.7, "centre_eV": -5.26, "lower_mark_eV": -9.8, "upper_mark_eV": -1.5}, "H 1s": {"electrons_per_atom": 0.6, "centre_eV": -6.17, "lower_mark_eV": -10.7, "upper_mark_eV": -3.0}, "O 2p": {"electrons_per_atom": 4.7, "centre_eV": -3.55, "lower_mark_eV": -8.1, "upper_mark_eV": -0.8}, "N 2p": {"electrons_per_atom": 3.8, "centre_eV": -5.19, "lower_mark_eV": -10.1, "upper_mark_eV": -0.7}}, "shares_within_0.3_eV_of_the_valence_band_top_percent": {"C 2p": 50, "N 2p": 41, "O 2p": 7, "the rest": 2}, "shares_within_0.3_eV_of_the_conduction_band_bottom_percent": {"C 2p": 67, "O 2p": 14, "N 2p": 13, "H 1s": 1, "the rest": 4}, "shares_of_the_highest_filled_state_percent": {"C 2p": 49, "N 2p": 42, "O 2p": 6, "H 1s": 1, "the rest": 2}, "shares_of_the_lowest_empty_state_percent": {"C 2p": 67, "O 2p": 18, "N 2p": 11, "H 1s": 1, "the rest": 4}}, "structure": {"cell": {"a": 6.943, "b": 9.333, "c": 10.604, "alpha": 93.57, "beta": 96.92, "gamma": 94.25}, "sites": [["C", "2i", 0.0428, 0.231, 0.4308], ["C", "2i", 0.0468, 0.7995, 0.9943], ["C", "2i", 0.0456, 0.9924, 0.6947], ["C", "2i", 0.0888, 0.0925, 0.3889], ["C", "2i", 0.0812, 0.2795, 0.101], ["C", "2i", 0.1315, 0.5458, 0.8842], ["C", "2i", 0.1659, 0.4035, 0.8222], ["C", "2i", 0.1324, 0.7228, 0.6141], ["C", "2i", 0.224, 0.7469, 0.0339], ["C", "2i", 0.2262, 0.9423, 0.7389], ["C", "2i", 0.2817, 0.0398, 0.4326], ["C", "2i", 0.2682, 0.6166, 0.9786], ["C", "2i", 0.2773, 0.2269, 0.1458], ["C", "2i", 0.4519, 0.6261, 0.3902], ["H", "2i", 0.0179, 0.1008, 0.7261], ["H", "2i", 0.0064, 0.8997, 0.0362], ["H", "2i", 0.075, 0.5882, 0.2961], ["H", "2i", 0.144, 0.3008, 0.4969], ["H", "2i", 0.1771, 0.6181, 0.5857], ["H", "2i", 0.2723, 0.9225, 0.431], ["H", "2i", 0.3383, 0.0855, 0.5282], ["H", "2i", 0.2969, 0.4509, 0.3141], ["H", "2i", 0.3255, 0.8061, 0.1079], ["H", "2i", 0.3323, 0.1191, 0.8519], ["H", "2i", 0.3861, 0.0729, 0.3684], ["H", "2i", 0.4041, 0.5722, 0.0088], ["H", "2i", 0.3968, 0.7674, 0.7294], ["H", "2i", 0.4637, 0.6858, 0.4831], ["H", "2i", 0.4207, 0.4359, 0.6113], ["H", "2i", 0.4843, 0.9738, 0.8565], ["H", "2i", 0.4541, 0.7022, 0.3156], ["O", "2i", 0.0376, 0.3513, 0.7246], ["O", "2i", 0.278, 0.5329, 0.3736], ["O", "2i", 0.3039, 0.3368, 0.859], ["O", "2i", 0.3148, 0.1102, 0.0938], ["O", "2i", 0.388, 0.3039, 0.2322], ["N", "2i", 0.0381, 0.4034, 0.1552], ["N", "2i", 0.2628, 0.8072, 0.6974], ["N", "2i", 0.3636, 0.0214, 0.8164]], "relaxed_in": "r²SCAN+rVV10", "starting_structure": "a measured one from the Crystallography Open Database"}, "ground_state": {"method": "r²SCAN+rVV10", "program": "our DFT code", "energy_above_hull_meV_per_atom": 168, "magnetic_order": "none"}, "notes_on_the_results": {"notes": ["What a shell has below the lowest energy that is counted, as in the 2s bands of N, O and F, is left out, so its count can be short. That limit may run through a band here, so the marks and centres of H 1s and N 2p may depend on it.", "The remaining notes are on the crystal's structure and ground state.", "Its volume ends 10% smaller than in the measured structure from which it began. The calculation leaves out thermal and zero-point expansion."]}, "run_times": {"this_property": ["Our DFT code, r²SCAN+rVV10 single point with density of states (78 atoms, 36 k-points, 288-point k-mesh for the density of states): 4.9 min on 16 vCPUs (Intel Xeon)."]}}